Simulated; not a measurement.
{"formula": "CuAlSe2", "space_group": "P-4m2", "property": "orbital make-up of the electronic states", "method": {"name": "r²SCAN+rVV10, with Löwdin's projections of the states", "program": "our DFT code", "known_error": "In our tests on 61 crystals, our DFT code and VASP agreed within 0.05 eV on a centre and 1 point on a share nine times in ten, but another choice of orbitals often changes a share by 10 to 60% of itself, and typically moves a centre by 0.1 eV, or by 0.3 for an early metal's d and 0.7 for a metal's p."}, "notes": ["Our DFT code projects the states on free atoms' orbitals, made orthogonal by Löwdin's method, and our own script averages over energy, so counts and shares are approximate.", "A shell's centre is the mean energy of the middle 80% of its filled states, over all its element's atoms, and its marks are the means around their 10% and 90% points. Its count includes its share of the bonds, so a formally empty shell has one too.", "Energies are from the valence-band top, and states are counted down to −12 eV, or −17 for Al 3p and Se 4p. A shell may have gaps between its marks, so its centre is a mean and needn't be a level. Weight in a distant band can pull a mark far out, and the centre too.", "The shares of the highest filled and the lowest empty state are means over any states that are degenerate with them. Those within 0.3 eV can differ, since a flatter band nearby can outweigh that state.", "These states are calculated without spin–orbit coupling, which would split Se 4p.", "The remaining notes are on the crystal's structure and ground state.", "r²SCAN+rVV10 puts Cu's and Ag's filled d levels too high, so such a compound's gap is typically 0.6 to 1.1 eV too narrow, and can close."], "caution": "Some of these results are doubtful; see the notes after them.", "structure": {"cell": {"a": 3.868, "c": 5.691}, "sites": [["Cu", "1a", 0, 0, 0], ["Al", "1b", 0.5, 0.5, 0], ["Se", "2g", 0, 0.5, 0.2667]], "relaxed_in": "r²SCAN+rVV10", "starting_structure": "a calculated one from the Alexandria database"}, "values": {"filled_shells": {"Cu 3d": {"electrons_per_atom": 9.7, "centre_eV": -2.44, "lower_mark_eV": -3.9, "upper_mark_eV": -1.1}, "Al 3p": {"electrons_per_atom": 1.8, "centre_eV": null, "lower_mark_eV": null, "upper_mark_eV": -2.4}, "Se 4p": {"electrons_per_atom": 4.6, "centre_eV": -3.49, "lower_mark_eV": -6.0, "upper_mark_eV": -0.9}}, "shares_within_0.3_eV_of_the_valence_band_top_percent": {"Se 4p": 61, "Cu 3d": 36, "Al 3p": 1, "the rest": 3}, "shares_within_0.3_eV_of_the_conduction_band_bottom_percent": {"Se 4p": 24, "Al 3p": 4, "Cu 3d": 1, "the rest": 71}, "shares_of_the_highest_filled_state_percent": {"Se 4p": 64, "Cu 3d": 34, "the rest": 2}, "shares_of_the_lowest_empty_state_percent": {"Se 4p": 23, "Cu 3d": 1, "the rest": 76}}, "ground_state": {"method": "r²SCAN+rVV10", "program": "our DFT code", "energy_above_hull_meV_per_atom": 100, "magnetic_order": "none"}, "notes_on_the_results": {"notes": ["Part of Al 3p lies far down, among the s bands, which pull its lower mark down to −13.9 eV, and can pull its centre too, which comes out at −6.61 eV, so neither is given as a value.", "The rest of the states lies in shells that aren't named, such as most elements' outer s, or in no orbital, as between the atoms. At the conduction-band bottom it is so large that the named shells are a poor description. Most metals' empty p shells aren't projected on, so their neighbours' counts and shares take in part of that weight.", "The remaining notes are on the crystal's structure and ground state.", "The crystal lies 100 meV per atom above another structure of this formula, a measured one (COD 1542202) in space group I-42d."]}, "run_times": {"this_property": ["Our DFT code, r²SCAN+rVV10 single point with density of states (4 atoms, 245 k-points, 1,960-point k-mesh for the density of states): 28 s on 4 vCPUs (AMD EPYC)."]}}